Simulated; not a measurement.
{"formula": "InVO4", "space_group": "P2/c", "property": "point defect", "of": {"defect": "V vacancy"}, "method": {"name": "r²SCAN supercell at one k-point, searched from several starting structures in PBEsol, corrected for its size, and set against HSE06's band edges", "program": "VASP 6.6.1, with our DFT code for the band edges and the permittivity, and pydefect 0.10.1 for the correction", "known_error": "This sort of defect wasn't checked systematically, but donors' levels deeper than 0.1 eV were 0.4 eV from measured ones on average, and anion vacancies' 0.6 eV; formation energies were 0.5 eV off for Schottky and Frenkel pairs, nearly all in halides, and a like calculation of neutral oxygen vacancies was 0.8 eV off."}, "notes": ["Charges from +3 to −5 were calculated, in a supercell of 96 atoms whose images lie 11.0 Å apart. There, at one mean-value k-point, away from Γ, VASP relaxed 82 defect structures with PBEsol, and then, with r²SCAN, the best at each charge that the defect held. A relaxation stops, often at its first step in the second functional, once it is predicted to gain under 4 meV more in the first or 8 meV in the second, and that gain is counted. One that runs out of steps may have up to 50 meV left. The size correction (after Kumagai and Oba) uses a static permittivity of 19 to 47 by axis.", "O₂ is taken as no richer than at 1000 K and 1 bar, and all else is at 0 K.", "The remaining notes are on the crystal's structure and ground state.", "A real form can lie above another if it is made at high pressure or temperature. DFT can also misrank two forms, as r²SCAN puts rutile above anatase, and hcp Co above bcc.", "The gap in r²SCAN is typically 20 to 30% too narrow, by our tests."], "caution": "Some of these results are doubtful; see the notes after them.", "structure": {"cell": {"a": 4.737, "b": 5.632, "c": 4.942, "beta": 92.15}, "sites": [["In", "2e", 0, 0.2005, 0.25], ["V", "2f", 0.5, 0.6809, 0.25], ["O", "4g", 0.2515, 0.1235, 0.611], ["O", "4g", 0.2897, 0.4032, 0.0441]], "relaxed_in": "r²SCAN", "starting_structure": "a calculated one from the Materials Project"}, "values": {"host_band_gap_eV": 3.04, "stable_charges": [3, 2, 1, 0, -1, -5], "further_charges_may_be_stable": true, "transition_levels": [{"charges": "+3/+2", "above_valence_band_eV": 0.57, "below_conduction_band_eV": 2.46}, {"charges": "+2/+1", "above_valence_band_eV": 1.16, "below_conduction_band_eV": 1.88}, {"charges": "+1/0", "above_valence_band_eV": 1.16, "below_conduction_band_eV": 1.87}, {"charges": "0/-1", "above_valence_band_eV": 1.49, "below_conduction_band_eV": 1.55}, {"charges": "-1/-5", "above_valence_band_eV": 2.31, "below_conduction_band_eV": 0.73}], "formation_energy_with_fermi_level_at_valence_band_top_eV": {"+3": 4.29, "+2": 4.86, "+1": 6.02, "0": 7.18, "-1": 8.67, "-2": 11.14, "-3": 13.43, "-4": 15.69, "-5": 17.9}, "formation_energy_with_fermi_level_in_mid_gap_eV": 7.15, "growth_for_these_energies": {"favours_the_defect": "most", "chemical_potentials_from_elements_at_0_K_eV": {"V": -6.04}, "in_equilibrium_with": ["the phases into which the crystal would decompose, in its place", "O₂ gas at 1000 K and 1 bar", "solid In₂O₃ from the Materials Project", "solid InV₃O₉ from Alexandria"]}, "opposite_growth": {"chemical_potentials_from_elements_at_0_K_eV": {"V": -4.38}, "in_equilibrium_with": ["the phases into which the crystal would decompose, in its place", "solid In₂O₃ from the Materials Project", "solid InV₃O₉ from Alexandria", "solid V₆O₁₃ from the Materials Project"], "adds_to_formation_energy_eV": 1.67}, "unpaired_electrons": {"+3": 2, "+2": 1, "+1": 0, "0": 1, "-1": 0, "-5": 0}, "capture_of_a_carrier": {"charge_before": 0, "captures": "electron", "zero_phonon_line_eV": 1.55, "relaxation_energy_eV": 0.74, "mean_phonon_energy_meV": 80, "huang_rhys_factor": 9.2, "classical_barrier_to_nonradiative_capture_eV": 0.23, "emission_peak_if_radiative_eV": 0.82, "emission_width_at_300_K_eV": 0.6}}, "ground_state": {"method": "r²SCAN", "program": "our DFT code", "energy_above_hull_meV_per_atom": 57, "magnetic_order": "none"}, "notes_on_the_results": {"notes": ["Aligned by the mean electrostatic potential, HSE06's valence-band top lies 0.66 eV below r²SCAN's, and its conduction-band bottom 0.43 eV above r²SCAN's, whose gap is 1.94 eV with the supercell's settings. Unless it is said below, a deep level stays put while those edges move, so its depth changes by that edge's shift.", "The level (−1/−5) takes more than one electron at once (negative U), and there the charge −2 lies 0.16 eV higher, −3 lies 0.15 eV higher and −4 lies 0.10 eV higher.", "At a charge of −5, its 6 nearest O (at first 1.73 to 2.10 Å away) move about 0.25 Å outwards. At a charge of −1, one O atom nearby moves 1.8 Å, into the empty site, and then has 2 O at 1.44 Å. At a charge of 0, with one unpaired electron and 75% of the atoms' spin on three O, one O atom nearby moves 1.7 Å, into the empty site, and then has 2 O at 1.36 Å. At a charge of +1, one O atom nearby moves 1.8 Å, into the empty site, and then has 2 O at 1.44 Å, and 5 atoms have between them formed 3 O–O bonds of 1.43 to 1.49 Å. At a charge of +2, with one unpaired electron and 82% of the atoms' spin on three O, one O atom nearby moves 1.7 Å, into the empty site, and then has 2 O at 1.36 Å, and 5 atoms have between them formed 3 O–O bonds of 1.36 to 1.48 Å.", "At a charge of −3 it or the atoms near it can rearrange, but the best such structure that was found misses being stable by 0.15 eV where it comes nearest: one O atom nearby moves 1.0 Å, and then has 1 O at 1.45 Å.", "These energies put the crystal 12 meV per atom above its competing phases of other formulas, which is within the functional's error, so it is taken as level with them, which narrows the chemical potentials' range or fixes them.", "At a charge of 0 the defect can capture an electron from the conduction-band bottom, which frees 1.55 eV. The atoms then move, by 2.6 amu^½ Å in mass-weighted distance, and give 0.74 eV to phonons, so the emission peaks at 0.82 eV. Of that relaxation, 0.23 eV is the correction for the cell's size, mostly for the ions' polarisation beyond it. The motion and its forces are only those within the cell. By the forces that set off that motion, the phonons' mean energy is 80 meV, and so the Huang–Rhys factor is 9.2. That makes the band 0.57 eV wide at half its height in the cold, and 0.60 eV at 300 K. The two states' parabolas cross 0.23 eV up, which is the classical barrier to capture without light. Any error in HSE06's gap passes into these energies. Stiff modes rule the phonons' mean energy, so the Huang–Rhys factor is a lower bound. In our tests in GaN, this method's emission peaks were 0.15 to 0.9 eV too low.", "At a charge of −3 or above, the vacancy's holes can bond the anions around it in many ways. So further starting structures brought those anions together, or moved one towards the empty site. The most promising new structures, if any, were also relaxed in r²SCAN, and count where it finds them clearly lower. A still lower one isn't ruled out. At a charge of −5 the correction for the cell's size is 2.3 eV. It takes the charge as a point, and hasn't been tested here at so high a charge, so what rests on that state is less sure than usual.", "With the Fermi level at the conduction-band bottom, In on V's site and a distant vacancy of In together cost 3.2 eV less, so there this vacancy may turn into such a pair.", "The size correction reaches 2.3 eV, so the energy at a charge of −4 and −5 is less sure. The level (+3/+2) lies inside r²SCAN's own valence band, and would leave the gap if it moved with that edge to HSE06's. The charge +1 is stable by only 0.01 eV, which is within this method's error, so it may not be stable at all. Its structure at a charge of +3 isn't described here, and may differ by bonds that are broken or made. Only the nearest neighbours are listed, so longer bonds may be left out. In such a compound of V, HSE06's gap may be too wide as well as too narrow, and the levels' depths err with it. The edges' error also passes into the formation energies of charged states, and of those with a shallow or localised carrier.", "The remaining notes are on the crystal's structure and ground state.", "The crystal lies 57 meV per atom above another structure of this formula, a measured one (COD 2106117) in space group Cmcm."]}, "run_times": {"this_property": ["Our DFT code, r²SCAN single point (12 atoms, 72 k-points): 10 s on 4 vCPUs (AMD EPYC).", "Our DFT code, HSE06 single point with band energies (12 atoms, 72 k-points, bands at 2 k-points): 41 s on 16 vCPUs (AMD EPYC).", "Our DFT code, r²SCAN single point with band energies (12 atoms, 160 k-points, bands at 4 k-points): 9 s on 4 vCPUs (AMD EPYC).", "Our DFT code, r²SCAN DFPT Γ-point phonons, permittivity and Born charges with their ground state (12 atoms, 108 k-points, further k-points of its own for the field's response): 29 s on 16 vCPUs (AMD EPYC).", "pydefect, finite-size charge corrections, 104 runs: 1 to 4 s each on 4 vCPUs, summing to 4.1 min.", "Its runs, timed or not, include those on the perfect crystal, and any on an element, but not those behind its hull of competing phases."]}}